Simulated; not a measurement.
{"formula": "C4H12B10O4", "space_group": "P-1", "property": "orbital make-up of the electronic states", "method": {"name": "r²SCAN+rVV10, with Löwdin's projections of the states", "program": "our DFT code", "known_error": "In our tests on 61 crystals, our DFT code and VASP agreed within 0.05 eV on a centre and 1 point on a share nine times in ten, but another choice of orbitals often changes a share by 10 to 60% of itself, and typically moves a centre by 0.1 eV, or by 0.3 for an early metal's d and 0.7 for a metal's p."}, "notes": ["Our DFT code projects the states on free atoms' orbitals, made orthogonal by Löwdin's method, and our own script averages over energy, so counts and shares are approximate.", "A shell's centre is the mean energy of the middle 80% of its filled states, over all its element's atoms, and its marks are the means around their 10% and 90% points. Its count includes its share of the bonds, so a formally empty shell has one too.", "Energies are from the valence-band top, and states are counted down to −12 eV. A shell may have gaps between its marks, so its centre is a mean and needn't be a level. Weight in a distant band can pull a mark far out, and the centre too.", "The shares of the highest filled and the lowest empty state are means over any states that are degenerate with them. Those within 0.3 eV can differ, since a flatter band nearby can outweigh that state.", "The rest of the states lies in shells that aren't named, such as most elements' outer s, or in no orbital, as between the atoms.", "The remaining notes are on the crystal's structure and ground state.", "In a crystal of molecules, the gap in r²SCAN+rVV10 was typically 35 to 45% narrower than by G₀W₀ in our tests."], "caution": "Some of these results are doubtful; see the notes after them.", "structure": {"cell": {"a": 6.504, "b": 6.977, "c": 7.07, "alpha": 78, "beta": 74.83, "gamma": 63.1}, "sites": [["C", "2i", 0.1644, 0.3447, 0.345], ["C", "2i", 0.32, 0.1881, 0.1937], ["H", "2i", 0.0158, 0.3509, 0.9074], ["H", "2i", 0.1031, 0.0501, 0.592], ["H", "2i", 0.1962, 0.6756, 0.7004], ["H", "2i", 0.3883, 0.5769, 0.2548], ["H", "2i", 0.3959, 0.8977, 0.9949], ["H", "2i", 0.4638, 0.2065, 0.5622], ["B", "2i", 0.0196, 0.4021, 0.7368], ["B", "2i", 0.0513, 0.2373, 0.5637], ["B", "2i", 0.1279, 0.5983, 0.6111], ["B", "2i", 0.2259, 0.5547, 0.361], ["B", "2i", 0.2704, 0.3319, 0.5462], ["O", "2i", 0.2602, 0.0576, 0.1598], ["O", "2i", 0.4862, 0.7923, 0.8916]], "relaxed_in": "r²SCAN+rVV10", "starting_structure": "a measured one from the Crystallography Open Database"}, "values": {"filled_shells": {"C 2p": {"electrons_per_atom": 2.4, "centre_eV": -5.47, "lower_mark_eV": -10.3, "upper_mark_eV": -1.6}, "H 1s": {"electrons_per_atom": 0.8, "centre_eV": -2.73, "lower_mark_eV": -7.1, "upper_mark_eV": -0.7}, "B 2p": {"electrons_per_atom": 2.2, "centre_eV": -2.75, "lower_mark_eV": -7.9, "upper_mark_eV": -0.7}, "O 2p": {"electrons_per_atom": 4.7, "centre_eV": -3.18, "lower_mark_eV": -7.8, "upper_mark_eV": -0.2}}, "shares_within_0.3_eV_of_the_valence_band_top_percent": {"O 2p": 78, "B 2p": 9, "C 2p": 8, "H 1s": 3, "the rest": 3}, "shares_within_0.3_eV_of_the_conduction_band_bottom_percent": {"C 2p": 41, "O 2p": 26, "B 2p": 26, "the rest": 7}, "shares_of_the_highest_filled_state_percent": {"O 2p": 68, "B 2p": 13, "C 2p": 12, "H 1s": 5, "the rest": 3}, "shares_of_the_lowest_empty_state_percent": {"C 2p": 41, "B 2p": 26, "O 2p": 26, "the rest": 8}}, "ground_state": {"method": "r²SCAN+rVV10", "program": "our DFT code", "energy_above_hull_meV_per_atom": 363, "magnetic_order": "none"}, "notes_on_the_results": {"notes": ["What a shell has below the lowest energy that is counted, as in the 2s bands of N, O and F, is left out, so its count can be short. That limit may run through a band here, so the marks and centres of C 2p may depend on it.", "The remaining notes are on the crystal's structure and ground state.", "Its volume ends 5% smaller than in the measured structure from which it began. The calculation leaves out thermal and zero-point expansion."]}, "run_times": {"this_property": ["Our DFT code, r²SCAN+rVV10 single point with density of states (30 atoms, 80 k-points, 720-point k-mesh for the density of states): 58 s on 16 vCPUs (AMD EPYC)."]}}